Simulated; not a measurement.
{"formula": "C3H9Cl2N5", "space_group": "P-1", "property": "band gap", "method": {"name": "HSE06, without phonons or spin–orbit coupling, but for the values that name the coupling", "program": "dft", "known_error": "In our tests on crystals of molecules or rare-gas atoms, HSE06's gap was 2 to 4.6 eV narrower than our G₀W₀'s and 3.8 narrower than one measured band gap, though 0.3 above one edge of absorption."}, "notes": ["HSE06's band edges were sought on its k-mesh, at points where the ground state's bands lie at or near their edges, and where its own levels pointed to a narrower gap. So a place that symmetry doesn't fix is usually taken from those bands, and is only rough.", "Coordinates of k are in the reciprocal axes of the conventional cell."], "values": {"band_gap_eV": 5.0, "gap_type": "indirect", "valence_top_at": "zone-boundary point k = (0.5, 0, 0)", "conduction_bottom_at": "zone-boundary point k = (0.5, 0.5, 0.5)", "least_direct_gap_eV": 5.04, "least_direct_gap_at": "near k = (0.49, 0.22, 0.28)", "band_gap_with_spin_orbit_eV": 5.0}, "structure": {"cell": {"a": 5.133, "b": 6.851, "c": 11.676, "alpha": 75.16, "beta": 81.67, "gamma": 88.23}, "sites": [["C", "2i", 0.045, 0.2813, 0.3688], ["C", "2i", 0.2257, 0.1868, 0.2985], ["C", "2i", 0.4104, 0.3344, 0.2385], ["H", "2i", -0.0072, 0.5893, 0.3547], ["H", "2i", 0.1344, 0.8401, 0.928], ["H", "2i", 0.2192, 0.0321, 0.2943], ["H", "2i", 0.2392, 0.9309, 0.5637], ["H", "2i", 0.2945, 0.7138, 0.5134], ["H", "2i", 0.2863, 0.5475, 0.892], ["H", "2i", 0.3181, 0.9813, 0.8041], ["H", "2i", 0.4658, 0.8622, 0.9273], ["H", "2i", 0.4775, 0.6118, 0.2737], ["N", "2i", 0.1271, 0.4736, 0.3552], ["N", "2i", 0.1748, 0.7941, 0.5606], ["N", "2i", 0.32, 0.8527, 0.8749], ["N", "2i", 0.3405, 0.5132, 0.2639], ["N", "2i", 0.3545, 0.6784, 0.8301], ["Cl", "2i", 0.2247, 0.2325, 0.9728], ["Cl", "2i", 0.3139, 0.2045, 0.6404]], "relaxed_in": "r²SCAN+rVV10", "starting_structure": "a measured one from the Crystallography Open Database"}, "ground_state": {"method": "r²SCAN+rVV10", "program": "dft", "energy_above_hull_meV_per_atom": 206, "band_gap_eV": 4.16, "magnetic_order": "none"}, "notes_on_the_results": {"notes": ["Spin–orbit coupling doesn't change the gap in r²SCAN on this structure, and so is taken not to change HSE06's."]}, "run_times": {"this_property": ["HSE06 single point with band energies (38 atoms, 18 k-points, bands at 7 k-points): 21 s on 16 vCPUs (AMD EPYC).", "r²SCAN single point, 2 runs (38 atoms): 6 s (30 k-points) and 9 s (108 k-points) on 16 vCPUs (AMD EPYC).", "r²SCAN single point with band energies, 3 runs (38 atoms, 30 k-points): from 7 s (bands at 15 k-points) to 13 s (bands at 108 k-points) on 16 vCPUs (AMD EPYC), summing to 30 s.", "r²SCAN+SOC single point with band energies (38 atoms, 30 k-points, with a search for the band edges over many further k-points): 16 s on 16 vCPUs (AMD EPYC).", "Together these used 22 vCPU-minutes.", "Of these, the runs added for a study of the band edges with spin–orbit coupling (methods run: r²SCAN, r²SCAN+SOC) used 16 vCPU-minutes.", "A calculation may also rest on runs that weren't added for it."]}}